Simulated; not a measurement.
{"formula": "CdCN3H6Br3", "space_group": "C2/c", "property": "infrared spectrum", "method": {"name": "r²SCAN+rVV10, from the harmonic vibrations at Γ and the Born charges, with the response to a field in r²SCAN", "program": "dft", "known_error": "In our tests of r²SCAN on 200 measured infrared and Raman lines of 41 crystals, half of the frequencies were within 1.6% and nine in ten within 7%, soft ones worst, but no intensity was compared with a measurement."}, "notes": ["By symmetry, the optical modes are 19Ag + 23Bg, seen in Raman spectra alone; and 18Au + 21Bu, seen in infrared spectra alone.", "Only a few kinds of bond are examined in naming a mode's motion, so it may also stretch others.", "The lines are at their harmonic, transverse frequencies. Stability away from Γ wasn't calculated. Intensities are areas, averaged over directions and for a mole of the formula as it's written. A relative one has the largest as 100, and is null where symmetry forbids the line. Brackets give the direction of the field that is absorbed. Only the main shares of the kinetic energy are given.", "Harmonic stretches of bonds to H lie several per cent above the real ones.", "The remaining notes are on the crystal's structure and ground state.", "The gap in r²SCAN+rVV10 is typically 20 to 30% too narrow, by our tests."], "caution": "Some of these results are doubtful; see the notes after them.", "values": {"infrared_active_lines": 39, "strongest_line_cm-1": 3630, "its_intensity_km_per_mol": 1127, "total_intensity_km_per_mol": 6971, "highest_polar_longitudinal_frequency_cm-1": 3650, "lines": [{"frequency_cm-1": 18, "symmetry": "Bg", "relative_intensity": null, "raman_active": true, "kinetic_energy": "Br 65%, N 26%"}, {"frequency_cm-1": 27, "symmetry": "Bu (⊥ b)", "relative_intensity": 1, "raman_active": false, "kinetic_energy": "Br 61%, Cd 25%"}, {"frequency_cm-1": 28, "symmetry": "Bg", "relative_intensity": null, "raman_active": true, "kinetic_energy": "Br 41%, Cd 40%"}, {"frequency_cm-1": 40, "symmetry": "Bg", "relative_intensity": null, "raman_active": true, "kinetic_energy": "Br 70%, N 16%"}, {"frequency_cm-1": 46, "symmetry": "Ag", "relative_intensity": null, "raman_active": true, "kinetic_energy": "Br 53%, N 22%, Cd 19%"}, {"frequency_cm-1": 49, "symmetry": "Bu (⊥ b)", "relative_intensity": 3, "raman_active": false, "kinetic_energy": "Br 84%"}, {"frequency_cm-1": 58, "symmetry": "Bg", "relative_intensity": null, "raman_active": true, "kinetic_energy": "N 34%, Cd 31%, Br 22%"}, {"frequency_cm-1": 59, "symmetry": "Bg", "relative_intensity": null, "raman_active": true, "kinetic_energy": "Br 68%, N 19%"}, {"frequency_cm-1": 62, "symmetry": "Bu (⊥ b)", "relative_intensity": 1, "raman_active": false, "kinetic_energy": "Br 56%, Cd 35%"}, {"frequency_cm-1": 63, "symmetry": "Ag", "relative_intensity": null, "raman_active": true, "kinetic_energy": "Br 74%, Cd 19%"}, {"frequency_cm-1": 68, "symmetry": "Bu (⊥ b)", "relative_intensity": 3, "raman_active": false, "kinetic_energy": "N 57%, Br 19%"}, {"frequency_cm-1": 70, "symmetry": "Bg", "relative_intensity": null, "raman_active": true, "kinetic_energy": "Cd 35%, N 30%, Br 20%"}, {"frequency_cm-1": 74, "symmetry": "Au (∥ b)", "relative_intensity": 0, "raman_active": false, "kinetic_energy": "N 73%", "motion": "turns CH₆N₃ groups"}, {"frequency_cm-1": 74, "symmetry": "Bu (⊥ b)", "relative_intensity": 3, "raman_active": false, "kinetic_energy": "N 60%"}, {"frequency_cm-1": 75, "symmetry": "Ag", "relative_intensity": null, "raman_active": true, "kinetic_energy": "N 66%", "motion": "turns CH₆N₃ groups"}, {"frequency_cm-1": 78, "symmetry": "Bg", "relative_intensity": null, "raman_active": true, "kinetic_energy": "N 51%, Br 24%"}, {"frequency_cm-1": 80, "symmetry": "Au (∥ b)", "relative_intensity": 0, "raman_active": false, "kinetic_energy": "Br 67%, Cd 21%"}, {"frequency_cm-1": 84, "symmetry": "Ag", "relative_intensity": null, "raman_active": true, "kinetic_energy": "Br 94%", "motion": "stretches Cd–Br"}, {"frequency_cm-1": 84, "symmetry": "Bu (⊥ b)", "relative_intensity": 6, "raman_active": false, "kinetic_energy": "Br 50%, N 24%", "motion": "stretches Cd–Br"}, {"frequency_cm-1": 89, "symmetry": "Bg", "relative_intensity": null, "raman_active": true, "kinetic_energy": "N 37%, Br 24%, Cd 24%"}, {"frequency_cm-1": 106, "symmetry": "Au (∥ b)", "relative_intensity": 1, "raman_active": false, "kinetic_energy": "Br 77%, N 15%"}, {"frequency_cm-1": 109, "symmetry": "Au (∥ b)", "relative_intensity": 2, "raman_active": false, "kinetic_energy": "N 42%, Br 35%"}, {"frequency_cm-1": 110, "symmetry": "Bu (⊥ b)", "relative_intensity": 3, "raman_active": false, "kinetic_energy": "N 48%, Br 25%, Cd 16%"}, {"frequency_cm-1": 113, "symmetry": "Ag", "relative_intensity": null, "raman_active": true, "kinetic_energy": "N 57%", "motion": "shifts CH₆N₃ groups"}, {"frequency_cm-1": 128, "symmetry": "Bg", "relative_intensity": null, "raman_active": true, "kinetic_energy": "Br 73%", "motion": "stretches Cd–Br"}, {"frequency_cm-1": 135, "symmetry": "Bg", "relative_intensity": null, "raman_active": true, "kinetic_energy": "N 45%, Br 34%"}, {"frequency_cm-1": 137, "symmetry": "Bu (⊥ b)", "relative_intensity": 7, "raman_active": false, "kinetic_energy": "N 57%, Br 18%, H 15%"}, {"frequency_cm-1": 159, "symmetry": "Au (∥ b)", "relative_intensity": 0, "raman_active": false, "kinetic_energy": "Br 95%", "motion": "stretches Cd–Br"}, {"frequency_cm-1": 160, "symmetry": "Ag", "relative_intensity": null, "raman_active": true, "kinetic_energy": "Br 100%", "motion": "stretches Cd–Br"}, {"frequency_cm-1": 160, "symmetry": "Bu (⊥ b)", "relative_intensity": 11, "raman_active": false, "kinetic_energy": "Br 54%, Cd 39%", "motion": "stretches Cd–Br"}, {"frequency_cm-1": 174, "symmetry": "Bg", "relative_intensity": null, "raman_active": true, "kinetic_energy": "Br 59%, Cd 37%", "motion": "stretches Cd–Br"}, {"frequency_cm-1": 190, "symmetry": "Au (∥ b)", "relative_intensity": 8, "raman_active": false, "kinetic_energy": "Br 51%, Cd 46%", "motion": "stretches Cd–Br"}, {"frequency_cm-1": 196, "symmetry": "Ag", "relative_intensity": null, "raman_active": true, "kinetic_energy": "Br 55%, Cd 45%", "motion": "stretches Cd–Br"}, {"frequency_cm-1": 207, "symmetry": "Bg", "relative_intensity": null, "raman_active": true, "kinetic_energy": "H 65%, N 32%", "motion": "bends CH₆N₃ groups"}, {"frequency_cm-1": 212, "symmetry": "Au (∥ b)", "relative_intensity": 0, "raman_active": false, "kinetic_energy": "H 79%", "motion": "bends CH₆N₃ groups"}, {"frequency_cm-1": 239, "symmetry": "Bu (⊥ b)", "relative_intensity": 70, "raman_active": false, "kinetic_energy": "H 75%, N 24%", "motion": "bends CH₆N₃ groups"}, {"frequency_cm-1": 257, "symmetry": "Ag", "relative_intensity": null, "raman_active": true, "kinetic_energy": "H 93%", "motion": "bends CH₆N₃ groups"}, {"frequency_cm-1": 310, "symmetry": "Ag", "relative_intensity": null, "raman_active": true, "kinetic_energy": "H 96%", "motion": "bends CH₆N₃ groups"}, {"frequency_cm-1": 344, "symmetry": "Au (∥ b)", "relative_intensity": 0, "raman_active": false, "kinetic_energy": "H 94%", "motion": "bends CH₆N₃ groups"}, {"frequency_cm-1": 373, "symmetry": "Bu (⊥ b)", "relative_intensity": 45, "raman_active": false, "kinetic_energy": "H 82%", "motion": "bends CH₆N₃ groups"}, {"frequency_cm-1": 373, "symmetry": "Bg", "relative_intensity": null, "raman_active": true, "kinetic_energy": "H 85%", "motion": "bends CH₆N₃ groups"}, {"frequency_cm-1": 502, "symmetry": "Bg", "relative_intensity": null, "raman_active": true, "kinetic_energy": "N 49%, H 41%", "motion": "bends CH₆N₃ groups"}, {"frequency_cm-1": 502, "symmetry": "Bu (⊥ b)", "relative_intensity": 2, "raman_active": false, "kinetic_energy": "N 49%, H 41%", "motion": "bends CH₆N₃ groups"}, {"frequency_cm-1": 516, "symmetry": "Ag", "relative_intensity": null, "raman_active": true, "kinetic_energy": "N 50%, H 41%", "motion": "bends CH₆N₃ groups"}, {"frequency_cm-1": 517, "symmetry": "Au (∥ b)", "relative_intensity": 2, "raman_active": false, "kinetic_energy": "N 50%, H 42%", "motion": "bends CH₆N₃ groups"}, {"frequency_cm-1": 610, "symmetry": "Au (∥ b)", "relative_intensity": 0, "raman_active": false, "kinetic_energy": "H 97%", "motion": "bends CH₆N₃ groups"}, {"frequency_cm-1": 622, "symmetry": "Bu (⊥ b)", "relative_intensity": 0, "raman_active": false, "kinetic_energy": "H 99%", "motion": "bends CH₆N₃ groups"}, {"frequency_cm-1": 630, "symmetry": "Bg", "relative_intensity": null, "raman_active": true, "kinetic_energy": "H 97%", "motion": "bends CH₆N₃ groups"}, {"frequency_cm-1": 637, "symmetry": "Ag", "relative_intensity": null, "raman_active": true, "kinetic_energy": "H 96%", "motion": "bends CH₆N₃ groups"}, {"frequency_cm-1": 713, "symmetry": "Bg", "relative_intensity": null, "raman_active": true, "kinetic_energy": "C 79%", "motion": "bends CH₆N₃ groups"}, {"frequency_cm-1": 713, "symmetry": "Bu (⊥ b)", "relative_intensity": 0, "raman_active": false, "kinetic_energy": "C 79%", "motion": "bends CH₆N₃ groups"}, {"frequency_cm-1": 1031, "symmetry": "Au (∥ b)", "relative_intensity": 0, "raman_active": false, "kinetic_energy": "N 83%, H 17%", "motion": "stretches C–N symmetrically"}, {"frequency_cm-1": 1032, "symmetry": "Ag", "relative_intensity": null, "raman_active": true, "kinetic_energy": "N 83%, H 17%", "motion": "stretches C–N symmetrically"}, {"frequency_cm-1": 1039, "symmetry": "Bu (⊥ b)", "relative_intensity": 0, "raman_active": false, "kinetic_energy": "H 83%, N 16%", "motion": "bends CH₆N₃ groups"}, {"frequency_cm-1": 1042, "symmetry": "Bg", "relative_intensity": null, "raman_active": true, "kinetic_energy": "H 83%, N 16%", "motion": "bends CH₆N₃ groups"}, {"frequency_cm-1": 1125, "symmetry": "Bu (⊥ b)", "relative_intensity": 0, "raman_active": false, "kinetic_energy": "H 62%, N 36%", "motion": "bends CH₆N₃ groups"}, {"frequency_cm-1": 1130, "symmetry": "Bg", "relative_intensity": null, "raman_active": true, "kinetic_energy": "H 62%, N 36%", "motion": "bends CH₆N₃ groups"}, {"frequency_cm-1": 1130, "symmetry": "Au (∥ b)", "relative_intensity": 0, "raman_active": false, "kinetic_energy": "H 62%, N 36%", "motion": "bends CH₆N₃ groups"}, {"frequency_cm-1": 1132, "symmetry": "Ag", "relative_intensity": null, "raman_active": true, "kinetic_energy": "H 62%, N 36%", "motion": "bends CH₆N₃ groups"}, {"frequency_cm-1": 1558, "symmetry": "Bu (⊥ b)", "relative_intensity": 0, "raman_active": false, "kinetic_energy": "H 79%, C 19%", "motion": "bends CH₆N₃ groups"}, {"frequency_cm-1": 1559, "symmetry": "Bg", "relative_intensity": null, "raman_active": true, "kinetic_energy": "H 79%, C 19%", "motion": "bends CH₆N₃ groups"}, {"frequency_cm-1": 1562, "symmetry": "Ag", "relative_intensity": null, "raman_active": true, "kinetic_energy": "H 79%, C 19%", "motion": "bends CH₆N₃ groups"}, {"frequency_cm-1": 1562, "symmetry": "Au (∥ b)", "relative_intensity": 0, "raman_active": false, "kinetic_energy": "H 77%, C 21%", "motion": "bends CH₆N₃ groups"}, {"frequency_cm-1": 1646, "symmetry": "Au (∥ b)", "relative_intensity": 0, "raman_active": false, "kinetic_energy": "H 87%", "motion": "bends CH₆N₃ groups"}, {"frequency_cm-1": 1649, "symmetry": "Ag", "relative_intensity": null, "raman_active": true, "kinetic_energy": "H 86%", "motion": "bends CH₆N₃ groups"}, {"frequency_cm-1": 1673, "symmetry": "Ag", "relative_intensity": null, "raman_active": true, "kinetic_energy": "C 48%, N 29%, H 24%", "motion": "stretches C–N antisymmetrically"}, {"frequency_cm-1": 1674, "symmetry": "Bu (⊥ b)", "relative_intensity": 75, "raman_active": false, "kinetic_energy": "C 50%, N 29%, H 21%", "motion": "stretches C–N antisymmetrically"}, {"frequency_cm-1": 1675, "symmetry": "Bg", "relative_intensity": null, "raman_active": true, "kinetic_energy": "C 49%, N 29%, H 21%", "motion": "stretches C–N antisymmetrically"}, {"frequency_cm-1": 1685, "symmetry": "Au (∥ b)", "relative_intensity": 81, "raman_active": false, "kinetic_energy": "C 47%, N 29%, H 24%", "motion": "stretches C–N antisymmetrically"}, {"frequency_cm-1": 3482, "symmetry": "Bu (⊥ b)", "relative_intensity": 81, "raman_active": false, "kinetic_energy": "H 96%", "motion": "stretches N–H symmetrically"}, {"frequency_cm-1": 3483, "symmetry": "Bg", "relative_intensity": null, "raman_active": true, "kinetic_energy": "H 96%", "motion": "stretches N–H symmetrically"}, {"frequency_cm-1": 3496, "symmetry": "Ag", "relative_intensity": null, "raman_active": true, "kinetic_energy": "H 96%", "motion": "stretches N–H symmetrically"}, {"frequency_cm-1": 3496, "symmetry": "Au (∥ b)", "relative_intensity": 0, "raman_active": false, "kinetic_energy": "H 96%", "motion": "stretches N–H symmetrically"}, {"frequency_cm-1": 3530, "symmetry": "Ag", "relative_intensity": null, "raman_active": true, "kinetic_energy": "H 96%", "motion": "stretches N–H symmetrically"}, {"frequency_cm-1": 3535, "symmetry": "Au (∥ b)", "relative_intensity": 33, "raman_active": false, "kinetic_energy": "H 96%", "motion": "stretches N–H symmetrically"}, {"frequency_cm-1": 3626, "symmetry": "Bu (⊥ b)", "relative_intensity": 30, "raman_active": false, "kinetic_energy": "H 91%", "motion": "stretches N–H antisymmetrically"}, {"frequency_cm-1": 3629, "symmetry": "Bg", "relative_intensity": null, "raman_active": true, "kinetic_energy": "H 91%", "motion": "stretches N–H antisymmetrically"}, {"frequency_cm-1": 3630, "symmetry": "Au (∥ b)", "relative_intensity": 100, "raman_active": false, "kinetic_energy": "H 90%", "motion": "stretches N–H antisymmetrically"}, {"frequency_cm-1": 3634, "symmetry": "Ag", "relative_intensity": null, "raman_active": true, "kinetic_energy": "H 91%", "motion": "stretches N–H antisymmetrically"}, {"frequency_cm-1": 3643, "symmetry": "Bu (⊥ b)", "relative_intensity": 47, "raman_active": false, "kinetic_energy": "H 90%", "motion": "stretches N–H antisymmetrically"}, {"frequency_cm-1": 3643, "symmetry": "Bg", "relative_intensity": null, "raman_active": true, "kinetic_energy": "H 90%", "motion": "stretches N–H antisymmetrically"}]}, "structure": {"cell": {"a": 7.485, "b": 16.023, "c": 7.387, "beta": 109.73}, "sites": [["Cd", "4e", 0, 0.0493, 0.25], ["C", "4e", 0, 0.6855, 0.25], ["N", "4e", 0, 0.7685, 0.25], ["N", "8f", 0.0191, 0.3561, 0.9109], ["H", "8f", 0.0074, 0.1997, 0.8701], ["H", "8f", 0.0243, 0.3254, 0.0321], ["H", "8f", 0.0347, 0.4187, 0.9151], ["Br", "4e", 0, 0.2108, 0.25], ["Br", "8f", 0.2376, 0.0449, 0.6461]], "relaxed_in": "r²SCAN+rVV10", "starting_structure": "a calculated one from the Materials Project"}, "ground_state": {"method": "r²SCAN+rVV10", "program": "dft", "energy_above_hull_meV_per_atom": 20, "magnetic_order": "none"}, "notes_on_the_results": {"notes": ["The second strongest line, at 1685 cm⁻¹, is 81% as strong as the strongest, so a small error could make them change places.", "The Born charges, as means over directions and each element's atoms, are 2.16 for Cd, 1.78 for C, −1.13 for N, 0.48 for H and −1.14 for Br. A line's dipole needn't follow from the mean Born charges, since their principal values run from 0.44 to 2.52 for C, from −1.80 to −0.64 for N, from 0.26 to 0.91 for H and from −1.67 to −0.55 for Br.", "The polar mode at 27 cm⁻¹ is so soft that a small error in the forces would move it far.", "The lowest vibration at Γ, at 18 cm⁻¹, is too near zero to tell whether the crystal would distort."]}, "run_times": {"this_property": ["r²SCAN+rVV10 finite-difference Γ-point phonons with their ground state (28 atoms, 3×3×3 k-mesh): 2.8 min on 16 vCPUs (AMD EPYC).", "r²SCAN DFPT permittivity and Born charges with their ground state (28 atoms, 3×3×3 k-mesh, further k-points of its own for the field's response): 23 s on 16 vCPUs (AMD EPYC).", "Together these used 51 vCPU-minutes."]}}